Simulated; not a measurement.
{"formula": "ScTi2Ta", "space_group": "P4/mmm", "property": "Bader charges", "method": {"name": "r²SCAN, with Bader's analysis of the density", "program": "our DFT code", "known_error": "In our tests on over 100 crystals, our DFT code's and VASP's mean charges of an element differed by 0.01 e in the median, and by about 0.3 e at most, in perchlorates, where our DFT code's match a calculation with all the electrons."}, "notes": ["A Bader charge is not an oxidation state: in a salt it's usually smaller, and in an alloy it also counts how the atoms share the space.", "Our own script averages the atoms' charges, and gives any maximum of the density on a bond between two like atoms of a non-metal or metalloid to those atoms.", "Electrons between the atoms, as in an electride, count as an atom's unless the density has a maximum there.", "The values leave out spin–orbit coupling.", "The remaining notes are on the crystal's structure and ground state.", "r²SCAN can give a metal moments that are too large, or that the real one lacks, and can choose the wrong order."], "caution": "The crystal's structure or ground state is in some doubt; see the notes after the results.", "values": {"mean_charges_e": {"Sc": 1.1, "Ti": 0.2, "Ta": -1.51}, "mean_basin_volumes_Å3": {"Sc": 14.7, "Ti": 17.8, "Ta": 27.6}}, "structure": {"cell": {"a": 3.404, "c": 6.723}, "sites": [["Sc", "1a", 0, 0, 0], ["Ti", "2h", 0.5, 0.5, 0.287], ["Ta", "1b", 0, 0, 0.5]], "relaxed_in": "r²SCAN", "starting_structure": "a calculated one from the Alexandria database"}, "ground_state": {"method": "r²SCAN", "program": "our DFT code", "energy_above_hull_meV_per_atom": 102, "magnetic_order": "ferrimagnetic"}, "notes_on_the_results": {"notes": ["The remaining notes are on the crystal's structure and ground state.", "In its magnetic order, a distortion shifts atoms by up to 0.03 Å, which is averaged out in the structure that is given."]}, "run_times": {"this_property": ["Our DFT code, r²SCAN single point with Bader charges (8 atoms, 576 k-points, spin-polarised): 68 s on 4 vCPUs (AMD EPYC)."]}}